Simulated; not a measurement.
{"step": "ScI* → Sc* + I*", "covered_by": "Al*, 16 in the cell, or 13.8 a nm²", "face": "Al₃Sc(111)", "about": "Part of a network of reactions for the thermal atomic layer deposition of Al3Sc on itself. The slab was cut from the crystal at rev-vdW-DF2's lattice (a = 4.094 Å), and is 7.3 Å thick, with its lowest 50% of atoms held and Al and Sc outermost. In rev-vdW-DF2 it had the lowest surface energy of 9 endings of 5 low-index faces that aren't polar, each in its smallest cell, at chemical potentials midway between those of the film's equilibria with its two neighbouring solids. In rev-vdW-DF2's tests of this slab with Cl, CO and an adatom, a finer k-mesh than the energies' moved an energy of adsorption by up to 0.03 eV (2.3%), a wider cell (where the site was the same) by 0.04 eV (2.8%), and more held layers by 0.11 eV (7.6%), where the percentages are of those energies' mean size.", "method": "Plane-wave PAW DFT in our DFT code. rev-vdW-DF2 made the structures and vibrations, from starts that learned potentials proposed, and r²SCAN+rVV10, optB88-vdW and RPBE are single points on those structures. optB88-vdW is close kin to rev-vdW-DF2, so their agreement shows little. RPBE has no dispersion, so it binds large fragments too weakly, to the slab and to each other. A star marks what is adsorbed. Energies are electronic, with no zero-point energy unless they say so. PET-MAD ran with D3 dispersion. The slab is Al48Sc16, with its lowest 32 atoms held, in a cell of 1.16 nm² by 27.5 Å, with a dipole correction. Its k-mesh is 2×2 shifted for structures and 3×3 shifted for energies, which are extrapolated from a Gaussian smearing of 0.2 eV. Each energy had a search for lower electronic states. rev-vdW-DF2's also tested for a magnet, and the other methods have spin only where it found one. In a bond or a structure the slab's atoms are marked (s) and the layer's (l), and z is from the slab's highest atom under the layer alone. Atoms count as bonded within 1.22 times the sum of their covalent radii plus 0.1 Å, and hollows of different stacking aren't told apart. Wavenumbers are with the slab held still, so by the reduced mass the stretch of a bond to one of its atoms is too low, by up to about half where that atom is much the lighter. The layer is held still too, so the stretch of a heavy atom's bond to one of its light atoms can be several times too low. The layer serves as the surface. Its atoms stay near their places in the lowest arrangement found in which all touch the slab, and none of the slab's moves by over about 1.8 Å. Each energy is taken against that layer alone. Whatever the equation names is added to the whole layer. Whether such a layer would form, or last at a process's temperature, isn't tested here. Each reactant and product is at its lowest found, in a cell of its own with the whole layer.", "the_layer_alone_in_rev-vdW-DF2": {"copies_by_their_bonds": {"Al to 2 Al and 1 Sc": 12, "Al to 3 Al": 4}, "contacts_of_bonding_length_between_copies": {"Al–Al": 48}}, "search": "The learned potential PET-MAD began 18 scans and 40 guesses with the bonds half made, and refined the lowest. DFT tried 3 of its lowest paths, and a lower one may exist. Moves between sites are taken to be faster than the step.", "known_errors": ["Against 15 barriers of small molecules on Ru, Rh, Ir and NiAl, derived from measurements (three are those of functionals that match molecular beams, one of them RPBE), the mean absolute error was 0.41 eV (46% of the mean size) in rev-vdW-DF2, 0.50 (55%) in r²SCAN+rVV10, 0.35 (39%) in optB88-vdW and 0.16 (18%) in RPBE. On average rev-vdW-DF2 put the 7 from the gas 0.56 eV (77%) too low, the 5 splittings on the surface 0.29 eV (31%) too low and the 3 recombinations 0.28 eV (22%) too high. In rev-vdW-DF2, 29 differences between them of over 0.2 eV (0.87 on average) were 58% off, and 86% had the right sign. So rev-vdW-DF2 missed our pass mark (0.2 eV and 25%, with differences under 50% off and 85% right in sign). RPBE met it. Trends between faces are barely tested. No measured case had a halogen, a precursor or a large ligand, or was on Mo or a silicide.", "In all 26 whole reactions that were checked against tabulated enthalpies (of metal halides, carbonyls and RuO₄), all four methods put the way from the gaseous precursor to the film too far uphill, by a mean 1.6 to 1.9 eV a molecule (47% to 57% of the mean size). Their spread doesn't show this error, and how it's shared among the steps is unknown.", "That check is of clean faces. Among spectators only two values were checked, water's binding among O on Ru and CO's barrier to burning among O on Rh (with 0.44 of a layer, against the measured 0.5), and the mean absolute error was 0.18 eV (20% of the mean size) in rev-vdW-DF2, 0.33 (37%) in r²SCAN+rVV10, 0.18 (21%) in optB88-vdW and 0.27 (30%) in RPBE. These are too few for a pass.", "A lower arrangement may exist. A fragment that is no step's reactant has seldom had such a start.", "Of 161 random states and tops on covered faces, a search twice as long from another seed found one lower by over 0.1 eV for 29 (18%), by 1.12 eV at most, and only a higher one for 25. It found one for 1 of the 2 that had none.", "In 14 random cases with no spin in the narrower cells, VASP's r²SCAN+rVV10 gave the saddles' heights over their two ends within 0.008 eV of this program's on average (1.0% of their mean size), and 0.04 eV at worst."], "outcome": "The top is a saddle that was converged on DFT's forces, with a negative curvature along its mode. DFT relaxations from its two sides gave the structures before and after it. Those could stop at 0.05 eV/Å, so either may be a shelf and no true minimum.", "top_above_the_reactants_eV": {"covered": {"rev-vdW-DF2": 1.1, "r²SCAN+rVV10": 1.15, "optB88-vdW": 1.17, "RPBE": 1.23, "range": "0.13 eV, 11% of their mean size (0.07 eV without RPBE)"}, "clean": {"rev-vdW-DF2": 0.87, "r²SCAN+rVV10": 1.0, "optB88-vdW": 0.9, "RPBE": 0.94}}, "top_above_the_products_eV": {"covered": {"rev-vdW-DF2": 0.05, "r²SCAN+rVV10": 0.03, "optB88-vdW": 0.07, "RPBE": 0.01, "range": "0.06 eV, of values near zero (0.04 eV without RPBE)"}, "clean": {"rev-vdW-DF2": 0.04, "r²SCAN+rVV10": 0.06, "optB88-vdW": 0.02, "RPBE": 0.03}}, "reaction_energy_eV": {"covered": {"rev-vdW-DF2": 1.05, "r²SCAN+rVV10": 1.12, "optB88-vdW": 1.1, "RPBE": 1.22, "range": "0.17 eV, 15% of their mean size (0.07 eV without RPBE)", "signs": "agree"}, "clean": {"rev-vdW-DF2": 0.83, "r²SCAN+rVV10": 0.94, "optB88-vdW": 0.87, "RPBE": 0.92}}, "rise_of_the_top_from_the_clean_face_eV": {"rev-vdW-DF2": 0.65, "r²SCAN+rVV10": 0.76, "optB88-vdW": 0.64, "RPBE": 0.63, "range": "0.13 eV, 19% of their mean size (0.12 eV without RPBE)", "signs": "agree"}, "rates": {"about": "By transition-state theory, at kT/h over the highest in free energy of the top and the two sides, with no tunnelling, diffusion or count of equivalent paths. Where two fragments meet, a constant is per site, and is to be multiplied by both coverages. The adsorbate's atoms vibrate harmonically on a rigid slab, with imaginary modes and those under 50 cm⁻¹ raised to that, which understates the entropy of what is loosely bound. They leave out the layer's own vibrations and the entropy of its arrangements.", "°C": [200, 300, 400], "forward": {"rev-vdW-DF2_zero_point_change_to_the_top_eV": -0.01, "rev-vdW-DF2_prefactor_over_the_top_at_300_°C_per_s": "3.1e+12", "log10_rate_constant_per_s": {"rev-vdW-DF2": [0.8, 2.9, 4.3], "r²SCAN+rVV10": [0.3, 2.4, 4.0], "optB88-vdW": [0.2, 2.3, 3.8], "RPBE": [-0.6, 1.7, 3.3], "range": [1.4, 1.2, 1.0], "range_without_RPBE": [0.6, 0.6, 0.5]}}, "backward": {"rev-vdW-DF2_zero_point_change_to_the_top_eV": -0.01, "rev-vdW-DF2_prefactor_over_the_top_at_300_°C_per_s": "3.0e+12", "log10_rate_constant_per_s": {"rev-vdW-DF2": [12.0, 12.1, 12.1], "r²SCAN+rVV10": [12.2, 12.2, 12.3], "optB88-vdW": [11.8, 11.9, 12.0], "RPBE": [12.4, 12.4, 12.4], "range": [0.6, 0.5, 0.4], "range_without_RPBE": [0.4, 0.3, 0.3]}}}, "in_rev-vdW-DF2": {"apart": {"ScI*": "Sc to 4 Al; I to 1 Al", "Sc*": "Sc to 4 Al", "I*": "I to 2 Al"}, "along_the_path": {"before": {"eV_against_the_top_on_the_structures_mesh": -0.82, "parting_Sc1–I2_Å": 2.73, "bonded": "Sc to 5 Al"}, "top": {"eV_against_the_top_on_the_structures_mesh": 0.0, "parting_Sc1–I2_Å": 4.37, "bonded": "Sc to 4 Al; I to 2 Al"}, "after": {"eV_against_the_top_on_the_structures_mesh": -0.06, "parting_Sc1–I2_Å": 5.2, "bonded": "Sc to 4 Al; I to 2 Al"}}, "at_the_top": {"bonds_to_the_slab_Å": {"Sc1–Al(l)": [2.68, 2.68, 2.86, 3.29], "I2–Al(l)": [2.94, 2.96]}, "bader_charge_e": 0.27, "bader_charges_e": {"Sc1": 0.97, "I2": -0.7}, "work_function_eV": {"the_layer_alone": 4.29, "with_it": 3.74}, "wavenumbers_cm-1": "16 17 50 82 137 224", "structure_Å": "Sc1 0.00 0.00 4.34; I2 -3.76 2.15 4.90; Al(l) 1.19 1.23 2.27; Al(l) 2.38 -1.37 2.53; Al(l) -0.46 -1.64 2.27; Al(l) -1.70 0.99 2.25; Al(l) -4.74 0.99 2.39; Al(l) -3.22 3.61 2.38"}}, "notes": ["The clean face's top is no saddle."], "doubts": ["Some of these results are doubtful; see the notes after them."], "notes_on_the_results": {"doubts": ["On a rigid slab the saddle has no imaginary mode, so its lowest one is left out of the rates."]}, "run_times": ["a search for a fragment's layers with the learned potential PET-MAD (84 atoms): 1,716 s on 16 vCPUs (AMD EPYC).", "anneals by molecular dynamics, and relaxations with a learned potential, and not DFT (80 atoms): 52 s on one shared H100.", "relaxations with a learned potential, and not DFT (80 atoms): 1 s on one shared H100.", "rev-vdW-DF2 relaxation of a slab in our DFT code, 4 runs (80 atoms): 39 to 53 s each on 16 vCPUs (AMD EPYC).", "rev-vdW-DF2 single point on a slab in our DFT code, with a search for lower electronic states, 4 runs (80 to 82 atoms): 17 to 259 s each on 16 vCPUs (AMD EPYC).", "a search for a fragment's poses with the learned potential PET-MAD (82 atoms): 150 s on 16 vCPUs (Intel Xeon).", "a search for a step's saddles with the learned potential PET-MAD (82 atoms): 922 s on 16 vCPUs (Intel Xeon).", "rev-vdW-DF2 search for a saddle and its ends in our DFT code, with the learned potential PET-MAD choosing the steps (82 atoms): 405 s on 16 vCPUs (AMD EPYC).", "r²SCAN+rVV10 single point on a slab in our DFT code, with a search for lower electronic states, 2 runs (80 to 82 atoms): 96 to 192 s each on 16 vCPUs (AMD EPYC, Intel Xeon).", "optB88-vdW single point on a slab in our DFT code, with a search for lower electronic states, 2 runs (80 to 82 atoms): 49 to 52 s each on 16 vCPUs (AMD EPYC, Intel Xeon).", "RPBE single point on a slab in our DFT code, with a search for lower electronic states, 2 runs (80 to 82 atoms): 25 to 34 s each on 16 vCPUs (AMD EPYC, Intel Xeon).", "rev-vdW-DF2 force constants of an adsorbate by finite differences in our DFT code (82 atoms): 206 s on 16 vCPUs (Intel Xeon)."]}